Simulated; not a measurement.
{"formula": "CsCuSe4", "space_group": "P2_12_12_1", "property": "spin–orbit splittings at the band edges", "method": {"name": "r²SCAN with spin–orbit coupling", "program": "dft", "known_error": "In our tests on 11 semiconductors with no atom heavier than tellurium, r²SCAN's split-off energies were typically 5% under the measured ones (in Carrier and Wei, arXiv:cond-mat/0403409), while its gaps are usually too narrow, and its spin splittings have had only one test against measurement (Sakano et al., arXiv:1205.3005)."}, "notes": ["The bands, and so the gap, were made self-consistent with spin–orbit coupling, with no atom moved.", "Coordinates of k are in the reciprocal axes of the conventional cell.", "The remaining notes are on the crystal's structure and ground state.", "r²SCAN+rVV10 puts Cu's and Ag's filled d levels too high, so such a compound's gap is typically 0.6 to 1.1 eV too narrow, and can close."], "values": {"r²SCAN_gap_without_the_coupling_eV": 1.32, "r²SCAN_gap_with_the_coupling_eV": 1.3, "valence_top_at": "near k = (0.35, 0, 0)", "conduction_bottom_at": "zone-boundary point k = (0.5, 0, 0)", "valence_spin_splitting_meV": 29, "conduction_spin_splitting_meV": 0}, "structure": {"cell": {"a": 5.525, "b": 8.957, "c": 13.883}, "sites": [["Cs", "4a", 0.1735, 0.0575, 0.3298], ["Cu", "4a", 0.0332, 0.1366, 0.0614], ["Se", "4a", 0.0856, 0.5853, 0.9338], ["Se", "4a", 0.1387, 0.6984, 0.5946], ["Se", "4a", 0.165, 0.8841, 0.0911], ["Se", "4a", 0.1625, 0.3639, 0.8401]], "relaxed_in": "r²SCAN+rVV10", "starting_structure": "a calculated one from the Materials Project"}, "ground_state": {"method": "r²SCAN+rVV10", "program": "dft", "energy_above_hull_meV_per_atom": 0, "magnetic_order": "none"}, "notes_on_the_results": {"notes": ["Without the coupling, neither edge is a threefold level that lies clear of the other bands, so no split-off energy is given.", "Spins at the valence edge: the band's two branches lie 29 meV apart. The edge lies 0.166 Å⁻¹ from the zone-boundary point k = (0.5, 0, 0), where time reversal makes them meet, and 36 meV higher than the band there. That is more than the splitting, so the edge has been moved by something else, and no linear coefficient describes it. Close to that point the band's branches part by 2αk, with α of 0.24 eV Å along [1 0 0] and next to nothing across it, which doesn't count as the edge's.", "Spins at the conduction edge: the band's two branches lie within 1 meV of each other. At the zone-boundary point k = (0.5, 0, 0) the level is fourfold, or nearly, so no one linear coefficient describes it."]}, "run_times": {"this_property": ["r²SCAN single point (24 atoms, 16 k-points): 16 s on 4 vCPUs (AMD EPYC).", "r²SCAN single point (24 atoms, 60 k-points): 27 s on 16 vCPUs (AMD EPYC).", "r²SCAN single point with band energies, 2 runs (24 atoms, 16 k-points): 36 s (bands at 16 k-points) and 41 s (bands at 47 k-points) on 16 vCPUs.", "r²SCAN+SOC single point with band energies (24 atoms, 16 k-points, with a search for the band edges over many further k-points): 5.1 min on 16 vCPUs (AMD EPYC).", "Together these used 1.8 vCPU-hours."]}}